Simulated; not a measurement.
{"material": "amorphous Mg₀.₆Al₀.₄O₁.₂ on 3C-SiC", "family": "amorphous insulators on silicon, germanium and other cubic channels", "design": {"channel": "3C-SiC", "host": "Mg", "guest": "Al", "share": 0.4, "nitrogen": 0}, "what": "one periodic stack of amorphous Mg₀.₆Al₀.₄O₁.₂ and 3C-SiC(001), with two interfaces", "formula": "Al18Mg27C60O74Si70", "method": "A stack is periodic, with two abrupt interfaces on 3C-SiC(001), and has no native oxide, interlayer, hydrogen or fixed charge. Both of the channel's faces end in Si. The insulator has just enough extra anions to take the electrons of the faces' cut bonds. The insulator was melted and quenched between the faces by the learned potential PET-MAD, with every mass set to 25 u, under restraints that keep the channel whole, its back bonds free of anions, the anions apart and the film unpolarised. Then r²SCAN relaxed it for up to about eight steps at one k-point, with the channel's inner planes held, and lined up the two sides by the potentials at their atoms. The insulator's edges are medians over 6 cells of the glass alone, which PET-MAD quenched and r²SCAN relaxed. They are from PBE0 with 1/ε∞ of exact exchange, in one snapshot of PET-MAD's zero-point and 300 K vibrations. The channel's edges are HSE06's at r²SCAN's lattice, with the valence edge raised as spin–orbit coupling raises r²SCAN's. The code is our DFT code, but for the channel's lattice and spin–orbit shift and the glass's ε∞, which are VASP's.", "check_against_measurements": {"summary": "This method failed its check, against internal photoemission from one group on 12 channels and photoemission from seven groups on silicon. Between channels, a change in the insulator's conduction edge over the channel's valence edge was 0.68 eV off (root mean square), where 0.5 was allowed and predicting no change gives 0.70. A change of insulator was 0.69 eV off for electrons, against 0.64, and 0.87 for holes, against 0.92. Without silica, both were about twice as far off as predicting no change. Against internal photoemission, the conduction edges of insulators other than silica lay 0.5 eV too low on silicon, on average, and 0.5 eV too high on germanium. Barriers for holes were 0.7 eV too high on average, and Al₂O₃'s and HfO₂'s on silicon 0.9 to 2.3 eV too high. Nine of the alloy channels weren't compared, SiGe among them. The channel's gap, which the barrier for electrons subtracts, is unchecked, as are the density, the permittivity and the bonds.", "properties": {}}, "caveats": ["The potential feels no long-range field, and it sets where the ions near the interface end up, and so the interface's dipole. Melting eight pairs again in r²SCAN moved their mean barriers by up to 0.7 eV, and the standard errors leave that out.", "A stack has a gap if r²SCAN gives it over 0.3 eV at its one k-point. The others are averaged in, and the mean is unsound if they are the majority.", "By our own rule, a cell is partly crystallised if its cations' strongest Bragg peak is over half a perfect crystal's. Glassy ones have 0.15 to 0.4 of it, and some lie between.", "The hybrid's gaps of these glasses can miss those of real films by about 2 eV either way. Silica's is 9.9 eV against a measured 8.9 (Afanas'ev and Stesmans, 2000)."], "this_stack": {"electron_barrier_ev": 2.56, "hole_barrier_ev": 1.618, "r2scan_gap_at_one_k_point_ev": 2.348}, "mean_of_all_stacks": {"electron_barrier_ev": 2.461, "hole_barrier_ev": 1.717, "percent_with_a_gap": 100.0}, "partly_crystallised": false, "strongest_bragg_peak_of_the_cations": 0.348, "mean_atom_of_the_channel_faces": {"bonds_to_insulator_anions": 2.0, "bonds_to_insulator_cations": 0.05, "bonds_along_the_face": 0.0, "share_with_under_four_bonds": 0.0}, "largest_force_left_ev_angstrom": 0.099, "quench_ps": 14.1, "structure_from_learned_potential": {"lattice_angstrom": [[8.708, 4.354, 0.0], [-4.354, 8.708, 0.0], [0.0, 0.0, 29.798]], "sites_fractional": [["Si", 0.0261, 0.0057, 0.4375], ["Si", 0.3084, 0.1037, 0.4354], ["Si", 0.182, 0.3944, 0.4353], ["Si", 0.4621, 0.4981, 0.4431], ["Si", 0.3824, 0.7978, 0.4314], ["Si", 0.6804, 0.8879, 0.4481], ["Si", 0.5995, 0.2003, 0.439], ["Si", 0.8955, 0.2973, 0.437], ["Si", 0.8245, 0.6008, 0.4402], ["Si", 0.1083, 0.7037, 0.4341], ["C", 0.2475, 0.2499, 0.4005], ["C", 0.3479, 0.9531, 0.3989], ["C", 0.4413, 0.644, 0.4013], ["C", 0.5464, 0.3552, 0.4059], ["C", 0.6523, 0.0447, 0.4065], ["C", 0.748, 0.7482, 0.4074], ["C", 0.8504, 0.45, 0.4019], ["C", 0.9531, 0.1493, 0.4022], ["C", 0.0556, 0.8533, 0.4001], ["C", 0.1459, 0.5484, 0.4], ["Si", 0.0993, 0.1995, 0.3641], ["Si", 0.2003, 0.9016, 0.3628], ["Si", 0.2965, 0.5971, 0.3636], ["Si", 0.3997, 0.3016, 0.3655], ["Si", 0.5033, 0.9994, 0.3654], ["Si", 0.5989, 0.6968, 0.3669], ["Si", 0.6968, 0.4025, 0.3665], ["Si", 0.8007, 0.0965, 0.3668], ["Si", 0.8985, 0.802, 0.3665], ["Si", 0.9974, 0.4993, 0.3639], ["C", 0.15, 0.05, 0.3288], ["C", 0.45, 0.15, 0.3288], ["C", 0.35, 0.45, 0.3288], ["C", 0.65, 0.55, 0.3288], ["C", 0.55, 0.85, 0.3288], ["C", 0.85, 0.95, 0.3288], ["C", 0.75, 0.25, 0.3288], ["C", 0.05, 0.35, 0.3288], ["C", 0.95, 0.65, 0.3288], ["C", 0.25, 0.75, 0.3288], ["Si", 0.0, 0.0, 0.2922], ["Si", 0.3, 0.1, 0.2922], ["Si", 0.2, 0.4, 0.2922], ["Si", 0.5, 0.5, 0.2922], ["Si", 0.4, 0.8, 0.2922], ["Si", 0.7, 0.9, 0.2922], ["Si", 0.6, 0.2, 0.2922], ["Si", 0.9, 0.3, 0.2922], ["Si", 0.8, 0.6, 0.2922], ["Si", 0.1, 0.7, 0.2922], ["C", 0.25, 0.25, 0.2557], ["C", 0.35, 0.95, 0.2557], ["C", 0.45, 0.65, 0.2557], ["C", 0.55, 0.35, 0.2557], ["C", 0.65, 0.05, 0.2557], ["C", 0.75, 0.75, 0.2557], ["C", 0.85, 0.45, 0.2557], ["C", 0.95, 0.15, 0.2557], ["C", 0.05, 0.85, 0.2557], ["C", 0.15, 0.55, 0.2557], ["Si", 0.1, 0.2, 0.2192], ["Si", 0.2, 0.9, 0.2192], ["Si", 0.3, 0.6, 0.2192], ["Si", 0.4, 0.3, 0.2192], ["Si", 0.5, 1.0, 0.2192], ["Si", 0.6, 0.7, 0.2192], ["Si", 0.7, 0.4, 0.2192], ["Si", 0.8, 0.1, 0.2192], ["Si", 0.9, 0.8, 0.2192], ["Si", 1.0, 0.5, 0.2192], ["C", 0.15, 0.05, 0.1827], ["C", 0.45, 0.15, 0.1827], ["C", 0.35, 0.45, 0.1827], ["C", 0.65, 0.55, 0.1827], ["C", 0.55, 0.85, 0.1827], ["C", 0.85, 0.95, 0.1827], ["C", 0.75, 0.25, 0.1827], ["C", 0.05, 0.35, 0.1827], ["C", 0.95, 0.65, 0.1827], ["C", 0.25, 0.75, 0.1827], ["Si", 0.0, 0.0, 0.1461], ["Si", 0.3, 0.1, 0.1461], ["Si", 0.2, 0.4, 0.1461], ["Si", 0.5, 0.5, 0.1461], ["Si", 0.4, 0.8, 0.1461], ["Si", 0.7, 0.9, 0.1461], ["Si", 0.6, 0.2, 0.1461], ["Si", 0.9, 0.3, 0.1461], ["Si", 0.8, 0.6, 0.1461], ["Si", 0.1, 0.7, 0.1461], ["C", 0.25, 0.25, 0.1096], ["C", 0.35, 0.95, 0.1096], ["C", 0.45, 0.65, 0.1096], ["C", 0.55, 0.35, 0.1096], ["C", 0.65, 0.05, 0.1096], ["C", 0.75, 0.75, 0.1096], ["C", 0.85, 0.45, 0.1096], ["C", 0.95, 0.15, 0.1096], ["C", 0.05, 0.85, 0.1096], ["C", 0.15, 0.55, 0.1096], ["Si", 0.1003, 0.2025, 0.0754], ["Si", 0.1998, 0.8982, 0.0729], ["Si", 0.2999, 0.6027, 0.0705], ["Si", 0.3996, 0.3037, 0.0754], ["Si", 0.5009, 0.9959, 0.0737], ["Si", 0.6005, 0.7011, 0.0699], ["Si", 0.7008, 0.4017, 0.0741], ["Si", 0.7989, 0.099, 0.0752], ["Si", 0.8952, 0.8004, 0.0721], ["Si", 0.0013, 0.5031, 0.0722], ["C", 0.146, 0.0527, 0.0403], ["C", 0.4487, 0.1518, 0.0424], ["C", 0.3535, 0.4506, 0.0356], ["C", 0.6542, 0.547, 0.0337], ["C", 0.5487, 0.8512, 0.031], ["C", 0.8433, 0.9543, 0.037], ["C", 0.7517, 0.2489, 0.0401], ["C", 0.0571, 0.3507, 0.0367], ["C", 0.9452, 0.6519, 0.033], ["C", 0.2494, 0.7513, 0.0291], ["Si", 0.9946, 0.013, 0.0052], ["Si", 0.2987, 0.1051, 0.0089], ["Si", 0.2121, 0.3822, 1.0], ["Si", 0.5086, 0.4853, 0.9987], ["Si", 0.3952, 0.8285, 0.99], ["Si", 0.6948, 0.928, 0.9953], ["Si", 0.5964, 0.2018, 0.0081], ["Si", 0.9047, 0.2873, 0.0052], ["Si", 0.8071, 0.5697, 0.9941], ["Si", 0.0838, 0.7257, 0.9965], ["O", 0.673, 0.877, 0.6111], ["Al", 0.0957, 0.6077, 0.6515], ["Mg", 0.2572, 0.2236, 0.7484], ["O", 0.088, 0.8808, 0.5441], ["O", 0.8771, 0.0555, 0.5586], ["O", 0.3513, 0.0403, 0.7526], ["O", 0.8661, 0.7352, 0.5604], ["O", 0.7748, 0.6252, 0.9446], ["O", 0.4773, 0.4737, 0.8694], ["O", 0.3832, 0.798, 0.5621], ["O", 0.8866, 0.1669, 0.8308], ["Mg", 0.9538, 0.9823, 0.8231], ["O", 0.4529, 0.6259, 0.6699], ["Mg", 0.9072, 0.2534, 0.7643], ["O", 0.6488, 0.0512, 0.8615], ["O", 0.2324, 0.2146, 0.5714], ["O", 0.3195, 0.7386, 0.7622], ["O", 0.3163, 0.4361, 0.4645], ["O", 0.8959, 0.4089, 0.8031], ["Mg", 0.8962, 0.7837, 0.9274], ["Al", 0.6018, 0.2122, 0.6505], ["O", 0.4226, 0.7968, 0.9375], ["O", 0.8651, 0.4196, 0.9764], ["O", 0.248, 0.7505, 0.4619], ["Al", 0.5595, 0.457, 0.8161], ["Mg", 0.819, 0.4202, 0.6247], ["O", 0.9732, 0.6599, 0.4635], ["Mg", 0.3927, 0.3609, 0.9213], ["O", 0.0327, 0.4445, 0.634], ["Mg", 0.0841, 0.0676, 0.5675], ["O", 0.4858, 0.5497, 0.9502], ["O", 0.6026, 0.0754, 0.6874], ["O", 0.7738, 0.9441, 0.7907], ["Mg", 0.9366, 0.5716, 0.5298], ["O", 0.4477, 0.1792, 0.9028], ["O", 0.0389, 0.3495, 0.4642], ["Al", 0.1965, 0.7476, 0.5617], ["Mg", 0.4042, 0.6655, 0.887], ["O", 0.7713, 0.5417, 0.487], ["O", 0.207, 0.6223, 0.87], ["O", 0.0271, 0.4107, 0.8795], ["O", 0.0634, 0.222, 0.7323], ["O", 0.2225, 0.6928, 0.6203], ["O", 0.7384, 0.8752, 0.9477], ["Al", 0.3071, 0.5566, 0.7518], ["O", 0.2216, 0.4554, 0.9509], ["O", 0.4509, 0.1491, 0.4637], ["O", 0.0048, 0.6461, 0.7979], ["O", 0.814, 0.4216, 0.5584], ["Mg", 0.5165, 0.7477, 0.7839], ["O", 0.2912, 0.2658, 0.6823], ["Al", 0.8811, 0.3289, 0.8578], ["O", 0.6038, 0.6199, 0.5675], ["Mg", 0.6162, 0.5468, 0.6999], ["Mg", 0.6591, 0.5219, 0.9025], ["O", 0.7122, 0.8682, 0.502], ["O", 0.4744, 0.1487, 0.6096], ["Mg", 0.0976, 0.4775, 0.8177], ["Mg", 0.7129, 0.854, 0.8498], ["O", 0.3384, 0.9824, 0.9766], ["O", 0.1536, 0.882, 0.7135], ["Mg", 0.426, 0.628, 0.6028], ["Mg", 0.266, 0.1124, 0.6413], ["Mg", 0.1099, 0.3492, 0.6873], ["O", 0.0369, 0.8798, 0.9748], ["Mg", 0.1689, 0.4167, 0.5789], ["O", 0.5131, 0.8026, 0.8499], ["O", 0.5821, 0.8689, 0.7347], ["O", 0.244, 0.4116, 0.7797], ["O", 0.9126, 0.8355, 0.8667], ["O", 0.2025, 0.5472, 0.6989], ["O", 0.601, 0.2773, 0.8186], ["O", 0.5123, 0.8449, 0.4614], ["O", 0.6989, 0.5798, 0.8309], ["O", 0.3642, 0.4348, 0.5971], ["Al", 0.2328, 0.9031, 0.7647], ["O", 0.7358, 0.3334, 0.8932], ["Al", 0.8946, 0.892, 0.5294], ["Mg", 0.4828, 0.9682, 0.8981], ["O", 0.9512, 0.1505, 0.9764], ["Al", 0.0292, 0.9172, 0.6756], ["Al", 0.5993, 0.2214, 0.8765], ["O", 0.7398, 0.1655, 0.7519], ["Mg", 0.7577, 0.2236, 0.5537], ["O", 0.4911, 0.5359, 0.7664], ["Al", 0.6506, 0.4797, 0.53], ["Al", 0.1162, 0.5308, 0.9108], ["Mg", 0.4845, 0.9368, 0.6061], ["Al", 0.7322, 0.711, 0.5986], ["O", 0.7527, 0.6039, 0.6461], ["O", 0.0705, 0.037, 0.6339], ["O", 0.17, 0.0577, 0.4636], ["Mg", 0.3891, 0.4293, 0.6633], ["O", 0.2587, 0.2346, 0.978], ["Mg", 0.8198, 0.7327, 0.6925], ["O", 0.5248, 0.5589, 0.4888], ["O", 0.0542, 0.6547, 0.9479], ["O", 0.1316, 0.5825, 0.5447], ["Mg", 0.5383, 0.7506, 0.5202], ["Al", 0.4137, 0.2769, 0.5715], ["Mg", 0.088, 0.7601, 0.8415], ["O", 0.7511, 0.2469, 0.466], ["O", 0.14, 0.9304, 0.8127], ["Al", 0.7243, 0.9962, 0.7304], ["O", 0.3718, 0.9391, 0.6609], ["O", 0.9893, 0.7442, 0.6606], ["Mg", 0.8179, 0.0215, 0.6233], ["O", 0.917, 0.9593, 0.4731], ["O", 0.7666, 0.6102, 0.7392], ["O", 0.5793, 0.3725, 0.6719], ["O", 0.5664, 0.3149, 0.5402], ["O", 0.7608, 0.2176, 0.6226], ["Al", 0.464, 0.9849, 0.7094], ["Mg", 0.3026, 0.7579, 0.6812], ["Al", 0.713, 0.1201, 0.8086], ["O", 0.5488, 0.3309, 0.9778], ["O", 0.852, 0.9431, 0.6912], ["O", 0.6313, 0.075, 0.9765], ["Al", 0.8402, 0.5797, 0.7911]]}, "structure_after_r2scan": {"lattice_angstrom": [[8.708, 4.354, 0.0], [-4.354, 8.708, 0.0], [0.0, 0.0, 29.798]], "sites_fractional": [["Si", 0.0271, 0.0056, 0.4376], ["Si", 0.3097, 0.1035, 0.4352], ["Si", 0.1845, 0.3947, 0.435], ["Si", 0.466, 0.4971, 0.443], ["Si", 0.3851, 0.7975, 0.4319], ["Si", 0.6836, 0.8867, 0.4485], ["Si", 0.6011, 0.1999, 0.4386], ["Si", 0.8972, 0.2974, 0.4366], ["Si", 0.8262, 0.5988, 0.4408], ["Si", 0.1098, 0.7037, 0.4338], ["C", 0.2487, 0.2497, 0.4001], ["C", 0.3493, 0.9522, 0.399], ["C", 0.4432, 0.6441, 0.4013], ["C", 0.5478, 0.3546, 0.4053], ["C", 0.6536, 0.0434, 0.4063], ["C", 0.7496, 0.7468, 0.4076], ["C", 0.8516, 0.45, 0.4016], ["C", 0.9541, 0.1487, 0.4021], ["C", 0.0564, 0.8533, 0.4], ["C", 0.1472, 0.5486, 0.3997], ["Si", 0.1, 0.1994, 0.3644], ["Si", 0.201, 0.9017, 0.3632], ["Si", 0.298, 0.5973, 0.3639], ["Si", 0.4005, 0.3019, 0.3656], ["Si", 0.5041, 0.9991, 0.3658], ["Si", 0.5999, 0.6969, 0.3673], ["Si", 0.698, 0.4025, 0.3666], ["Si", 0.8013, 0.0964, 0.3671], ["Si", 0.8992, 0.8018, 0.367], ["Si", 0.9983, 0.4996, 0.3641], ["C", 0.15, 0.05, 0.3288], ["C", 0.45, 0.15, 0.3288], ["C", 0.35, 0.45, 0.3288], ["C", 0.65, 0.55, 0.3288], ["C", 0.55, 0.85, 0.3288], ["C", 0.85, 0.95, 0.3288], ["C", 0.75, 0.25, 0.3288], ["C", 0.05, 0.35, 0.3288], ["C", 0.95, 0.65, 0.3288], ["C", 0.25, 0.75, 0.3288], ["Si", 0.0, 0.0, 0.2922], ["Si", 0.3, 0.1, 0.2922], ["Si", 0.2, 0.4, 0.2922], ["Si", 0.5, 0.5, 0.2922], ["Si", 0.4, 0.8, 0.2922], ["Si", 0.7, 0.9, 0.2922], ["Si", 0.6, 0.2, 0.2922], ["Si", 0.9, 0.3, 0.2922], ["Si", 0.8, 0.6, 0.2922], ["Si", 0.1, 0.7, 0.2922], ["C", 0.25, 0.25, 0.2557], ["C", 0.35, 0.95, 0.2557], ["C", 0.45, 0.65, 0.2557], ["C", 0.55, 0.35, 0.2557], ["C", 0.65, 0.05, 0.2557], ["C", 0.75, 0.75, 0.2557], ["C", 0.85, 0.45, 0.2557], ["C", 0.95, 0.15, 0.2557], ["C", 0.05, 0.85, 0.2557], ["C", 0.15, 0.55, 0.2557], ["Si", 0.1, 0.2, 0.2192], ["Si", 0.2, 0.9, 0.2192], ["Si", 0.3, 0.6, 0.2192], ["Si", 0.4, 0.3, 0.2192], ["Si", 0.5, 1.0, 0.2192], ["Si", 0.6, 0.7, 0.2192], ["Si", 0.7, 0.4, 0.2192], ["Si", 0.8, 0.1, 0.2192], ["Si", 0.9, 0.8, 0.2192], ["Si", 1.0, 0.5, 0.2192], ["C", 0.15, 0.05, 0.1827], ["C", 0.45, 0.15, 0.1827], ["C", 0.35, 0.45, 0.1827], ["C", 0.65, 0.55, 0.1827], ["C", 0.55, 0.85, 0.1827], ["C", 0.85, 0.95, 0.1827], ["C", 0.75, 0.25, 0.1827], ["C", 0.05, 0.35, 0.1827], ["C", 0.95, 0.65, 0.1827], ["C", 0.25, 0.75, 0.1827], ["Si", 0.0, 0.0, 0.1461], ["Si", 0.3, 0.1, 0.1461], ["Si", 0.2, 0.4, 0.1461], ["Si", 0.5, 0.5, 0.1461], ["Si", 0.4, 0.8, 0.1461], ["Si", 0.7, 0.9, 0.1461], ["Si", 0.6, 0.2, 0.1461], ["Si", 0.9, 0.3, 0.1461], ["Si", 0.8, 0.6, 0.1461], ["Si", 0.1, 0.7, 0.1461], ["C", 0.25, 0.25, 0.1096], ["C", 0.35, 0.95, 0.1096], ["C", 0.45, 0.65, 0.1096], ["C", 0.55, 0.35, 0.1096], ["C", 0.65, 0.05, 0.1096], ["C", 0.75, 0.75, 0.1096], ["C", 0.85, 0.45, 0.1096], ["C", 0.95, 0.15, 0.1096], ["C", 0.05, 0.85, 0.1096], ["C", 0.15, 0.55, 0.1096], ["Si", 0.1007, 0.2023, 0.0752], ["Si", 0.1999, 0.898, 0.0728], ["Si", 0.3003, 0.6019, 0.0705], ["Si", 0.4, 0.3031, 0.075], ["Si", 0.501, 0.996, 0.0733], ["Si", 0.6006, 0.7007, 0.0697], ["Si", 0.7008, 0.4016, 0.0736], ["Si", 0.7987, 0.0989, 0.0749], ["Si", 0.8957, 0.8002, 0.072], ["Si", 0.0012, 0.5029, 0.0719], ["C", 0.1464, 0.0525, 0.0406], ["C", 0.4489, 0.1514, 0.0422], ["C", 0.3543, 0.4501, 0.0357], ["C", 0.6541, 0.547, 0.0336], ["C", 0.5492, 0.8511, 0.0314], ["C", 0.844, 0.954, 0.0371], ["C", 0.7516, 0.2486, 0.04], ["C", 0.0571, 0.3501, 0.0369], ["C", 0.946, 0.6517, 0.0331], ["C", 0.2502, 0.7508, 0.0297], ["Si", 0.9952, 0.013, 0.0054], ["Si", 0.2988, 0.1039, 0.0086], ["Si", 0.2127, 0.3811, 0.0003], ["Si", 0.509, 0.4855, 0.9981], ["Si", 0.3958, 0.827, 0.9904], ["Si", 0.6956, 0.9264, 0.9955], ["Si", 0.5968, 0.2009, 0.0077], ["Si", 0.9047, 0.2872, 0.0051], ["Si", 0.8073, 0.5702, 0.9942], ["Si", 0.0858, 0.7247, 0.9969], ["O", 0.6882, 0.8711, 0.6121], ["Al", 0.1096, 0.5992, 0.6534], ["Mg", 0.274, 0.2157, 0.7514], ["O", 0.0977, 0.8736, 0.5447], ["O", 0.8888, 0.0503, 0.5603], ["O", 0.3666, 0.0307, 0.7545], ["O", 0.8736, 0.7298, 0.5593], ["O", 0.778, 0.6248, 0.9444], ["O", 0.4855, 0.4657, 0.8691], ["O", 0.393, 0.7918, 0.5628], ["O", 0.8964, 0.1608, 0.8328], ["Mg", 0.9653, 0.977, 0.8247], ["O", 0.4658, 0.6192, 0.6703], ["Mg", 0.9229, 0.2445, 0.7667], ["O", 0.6563, 0.0463, 0.8623], ["O", 0.2455, 0.2062, 0.5727], ["O", 0.3328, 0.7302, 0.7657], ["O", 0.319, 0.4368, 0.4637], ["O", 0.9072, 0.4023, 0.8044], ["Mg", 0.9006, 0.7834, 0.9287], ["Al", 0.6167, 0.205, 0.653], ["O", 0.4232, 0.7946, 0.9381], ["O", 0.8652, 0.4198, 0.9767], ["O", 0.2494, 0.7498, 0.4613], ["Al", 0.57, 0.4487, 0.8162], ["Mg", 0.834, 0.4139, 0.6259], ["O", 0.9754, 0.6591, 0.4633], ["Mg", 0.3958, 0.3551, 0.9212], ["O", 0.0478, 0.4354, 0.6361], ["Mg", 0.0969, 0.0585, 0.5698], ["O", 0.4887, 0.5491, 0.9493], ["O", 0.6168, 0.067, 0.6892], ["O", 0.7847, 0.937, 0.7927], ["Mg", 0.9459, 0.5655, 0.5299], ["O", 0.4521, 0.1739, 0.9023], ["O", 0.0414, 0.3489, 0.4634], ["Al", 0.2058, 0.7399, 0.563], ["Mg", 0.4116, 0.6581, 0.8889], ["O", 0.778, 0.5352, 0.4875], ["O", 0.2149, 0.6146, 0.8707], ["O", 0.0326, 0.4066, 0.8813], ["O", 0.0798, 0.2111, 0.7349], ["O", 0.2343, 0.6837, 0.6212], ["O", 0.7392, 0.8721, 0.9481], ["Al", 0.3192, 0.5502, 0.7539], ["O", 0.2252, 0.4549, 0.9515], ["O", 0.4524, 0.149, 0.4628], ["O", 0.0151, 0.64, 0.7988], ["O", 0.8243, 0.4152, 0.5591], ["Mg", 0.5316, 0.7376, 0.7858], ["O", 0.3056, 0.2583, 0.6846], ["Al", 0.8885, 0.3235, 0.8591], ["O", 0.6141, 0.6139, 0.5675], ["Mg", 0.6273, 0.5412, 0.701], ["Mg", 0.6667, 0.5186, 0.902], ["O", 0.7165, 0.8669, 0.5023], ["O", 0.4904, 0.1428, 0.6114], ["Mg", 0.109, 0.4731, 0.8196], ["Mg", 0.7227, 0.8496, 0.8515], ["O", 0.3374, 0.98, 0.977], ["O", 0.1701, 0.8723, 0.7153], ["Mg", 0.4375, 0.6206, 0.6038], ["Mg", 0.2783, 0.1042, 0.6443], ["Mg", 0.1251, 0.342, 0.6906], ["O", 0.0376, 0.8791, 0.9755], ["Mg", 0.1811, 0.4098, 0.5803], ["O", 0.5245, 0.7935, 0.8521], ["O", 0.5959, 0.8593, 0.7362], ["O", 0.2554, 0.4059, 0.7817], ["O", 0.9225, 0.8309, 0.8681], ["O", 0.2167, 0.5414, 0.7007], ["O", 0.6106, 0.2693, 0.8184], ["O", 0.5155, 0.8426, 0.4619], ["O", 0.7082, 0.5729, 0.8305], ["O", 0.3762, 0.427, 0.5987], ["Al", 0.247, 0.8946, 0.7668], ["O", 0.741, 0.3285, 0.8935], ["Al", 0.9032, 0.889, 0.5302], ["Mg", 0.4898, 0.9619, 0.8975], ["O", 0.9515, 0.1501, 0.9767], ["Al", 0.0431, 0.9075, 0.6782], ["Al", 0.6043, 0.2166, 0.8765], ["O", 0.7562, 0.1568, 0.7531], ["Mg", 0.7673, 0.2169, 0.5568], ["O", 0.503, 0.5269, 0.7663], ["Al", 0.6593, 0.4722, 0.5306], ["Al", 0.1204, 0.5291, 0.9116], ["Mg", 0.4993, 0.9306, 0.6077], ["Al", 0.7433, 0.7046, 0.5987], ["O", 0.7654, 0.5974, 0.6458], ["O", 0.0824, 0.0273, 0.6361], ["O", 0.1715, 0.0581, 0.4628], ["Mg", 0.4033, 0.4214, 0.6651], ["O", 0.2584, 0.2335, 0.978], ["Mg", 0.8313, 0.7251, 0.6927], ["O", 0.5323, 0.5529, 0.4888], ["O", 0.06, 0.6551, 0.9479], ["O", 0.141, 0.5749, 0.5453], ["Mg", 0.5466, 0.7451, 0.5207], ["Al", 0.4259, 0.269, 0.5736], ["Mg", 0.0966, 0.7542, 0.8425], ["O", 0.7526, 0.2462, 0.4644], ["O", 0.1517, 0.9243, 0.8142], ["Al", 0.7379, 0.9871, 0.7324], ["O", 0.3866, 0.9315, 0.6623], ["O", 0.0032, 0.7356, 0.6622], ["Mg", 0.8351, 0.0155, 0.626], ["O", 0.9208, 0.9599, 0.4742], ["O", 0.7802, 0.6013, 0.7393], ["O", 0.5934, 0.3659, 0.6733], ["O", 0.5763, 0.3073, 0.5409], ["O", 0.7755, 0.2113, 0.6249], ["Al", 0.4787, 0.9759, 0.7111], ["Mg", 0.3165, 0.7502, 0.6821], ["Al", 0.7239, 0.1135, 0.8096], ["O", 0.5491, 0.3304, 0.9777], ["O", 0.8664, 0.9344, 0.6934], ["O", 0.6334, 0.0736, 0.9767], ["Al", 0.8517, 0.5724, 0.7915]]}, "definitions": "The barrier for holes is the channel's valence edge less the insulator's, and that for electrons is the insulator's conduction edge less the channel's. By our own rule, the glass's valence edge passes over one filled level for every 20 anions, which in oxides usually puts it 0.2 to 0.7 eV under the highest, and with nitrogen can put it further. Its conduction edge passes over up to as many empty levels that are spread over fewer than ten atoms.", "run_times": ["r²SCAN and HSE06 on the channel's crystal in our DFT code (8 atoms): 9 s on 16 vCPUs (AMD EPYC).", "melt, quench and vibrations of the glass with PET-MAD, 6 runs (132 atoms): 1,480 to 3,333 s each on 4 vCPUs (AMD EPYC, Intel Xeon).", "r²SCAN relaxation of the glass in our DFT code, 6 runs (132 atoms): 103 to 296 s each on 16 vCPUs (AMD EPYC).", "levels of the glass in our DFT code, once with HSE06 and twice with dielectric-dependent PBE0, 6 runs (132 atoms): 271 to 443 s each on 16 vCPUs (AMD EPYC).", "melt and quench of the insulator on the channel with PET-MAD, 10 runs (249 atoms): 792 to 1,650 s each on 16 vCPUs (AMD EPYC, Intel Xeon).", "r²SCAN relaxation of the stack in our DFT code, 10 runs (249 atoms): 67 to 174 s each on 16 vCPUs (AMD EPYC, Intel Xeon)."]}